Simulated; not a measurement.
{"material": "amorphous Hf₆₇Si₂₆Zr₇ oxide", "family": "amorphous high-κ oxides", "design": {"base": "Hf", "second": "Zr", "second_percent": 7, "third": "Si", "third_percent": 26, "fourth": null, "fourth_percent": 0, "nitrogen": 0}, "nominal_atomic_percent": {"Hf": 22.33, "O": 66.67, "Si": 8.67, "Zr": 2.33}, "method": "One cell of this glass, which learned potentials quenched from the melt and DFT then relaxed. One cell's values scatter about the glass's. Springs kept the hot anions from pairing. So fast a quench leaves more disorder than a real glass has, and the composition may really crystallise or unmix. VASP then calculated the cells in r²SCAN+rVV10 at one k-point, without spin. A cell counts as relaxed if no force is over 0.15 eV/Å. A learned potential proposes how the ions follow a strain or a field, and directions in which it slides are pinned. That can leave one cell's modulus a fifth too high. The moduli are Voigt's averages, an upper bound. Neighbours are counted within 1.32 times the cation's usual distance to its three nearest anions, and their means are over the cations. The mean bond length averages each kind of bond's median. The formation energy is from the elements' crystals and molecules, whose runs had their own cutoff and k-meshes, with no correction. The electrons' responses are plain r²SCAN's. The spectrum is of independent electrons on a finer mesh, with the empty bands raised by HSE06's shift. Tauc's line is fitted where α is 30,000 to 200,000 per cm, and no gap is given where it ends well below the cells' lowest transitions. The index is at 633 nm, from ε∞ in a finite field, with that spectrum's dispersion.", "check_against_measurements": {"summary": "Against measurements on dense films and bulk glasses of oxides and oxynitrides, this method's mean error, and its root-mean-square error in a change, were: density 1% low and 5% (45 cases); Young's modulus 18% low and 21% (29 cases); index 1% high and 3% (34 cases); dielectric constant κ 3% low and 37% (76 cases); Tauc gap 13% low and 23% (31 cases, and 1 with no value). Over amorphous materials of all sorts, they were 1% high and 2% for 50 bond lengths, and 1% high and 13% for 53 coordination numbers. No formation energy or thermal conductivity was compared.", "properties": {"density": {"bar": "met", "least_change_taken_as_resolved": "12%"}, "Young's modulus": {"bar": "missed, with an error in a change of 21% (23% among films), against a bar of 11% and 64% for predicting no change", "least_change_taken_as_resolved": "26%"}, "refractive index": {"bar": "missed, with an error in a change of 4.1% among films, against a bar of 3.5% and 19% for predicting no change", "least_change_taken_as_resolved": "7%"}, "dielectric constant κ": {"bar": "missed, with an error in a change of 37% (45% among films), against a bar of 15% and 90% for predicting no change", "least_change_taken_as_resolved": "57%"}, "Tauc gap": {"bar": "missed, with an error in a change of 23%, against a bar of 9% and 39% for predicting no change", "least_change_taken_as_resolved": "26%"}, "mean bond length": {"bar": "missed, with an error in a change of 2.7% among films, against a bar of 2% and 22% for predicting no change", "least_change_taken_as_resolved": "4%"}, "mean coordination number": {"bar": "missed, with an error in a change of 13% (15% among films), against a bar of 10% and 69% for predicting no change", "least_change_taken_as_resolved": "17%"}}}, "atoms_in_the_cell": {"Hf": 22, "O": 66, "Si": 9, "Zr": 2}, "density_g_per_cm3": 6.929, "youngs_modulus_gpa": 107.102, "mean_coordination": 5.606, "mean_bond_length_angstrom": 2.014, "formation_energy_ev_per_atom": -3.49, "static_dielectric_constant": 13.028, "refractive_index": 1.903, "tauc_gap_ev": 5.94, "bulk_modulus_gpa": 90.064, "shear_modulus_gpa": 41.136, "electronic_dielectric_constant": 3.532, "hse06_gap_between_levels_at_gamma_ev": 5.785, "failures": [], "structure_from_the_learned_potential": {"cubic_cell_side_angstrom": 10.946, "positions_angstrom": {"Hf": [[0.461, 2.236, 6.878], [7.501, 7.767, 7.565], [6.517, 0.809, 10.202], [5.326, 7.908, 1.889], [3.383, 1.306, 8.194], [3.137, 6.445, 10.076], [0.308, 4.578, 4.247], [1.809, 9.519, 7.893], [2.947, 5.755, 6.397], [3.412, 9.22, 5.202], [6.867, 6.092, 10.457], [5.378, 4.635, 8.241], [3.899, 2.679, 5.298], [3.886, 0.787, 2.278], [9.241, 8.354, 1.905], [4.683, 9.291, 9.453], [6.647, 10.421, 3.437], [3.411, 4.643, 2.662], [10.62, 7.833, 5.547], [4.106, 3.252, 0.015], [10.211, 7.305, 9.631], [0.618, 5.368, 0.903]], "O": [[5.0, 9.912, 2.296], [1.416, 9.026, 6.004], [3.299, 2.692, 1.894], [4.599, 2.888, 8.979], [0.118, 2.783, 5.02], [7.894, 9.746, 6.866], [8.177, 7.331, 9.495], [7.663, 3.269, 2.877], [7.366, 5.718, 3.309], [5.519, 3.808, 1.429], [2.832, 10.512, 9.646], [8.058, 4.836, 0.765], [0.101, 8.731, 2.566], [7.308, 1.237, 8.104], [0.952, 6.835, 4.159], [3.402, 5.466, 8.347], [4.41, 6.341, 2.587], [9.186, 10.878, 9.167], [5.109, 0.295, 8.763], [0.231, 9.127, 9.142], [4.983, 1.377, 0.368], [8.084, 1.946, 10.722], [6.075, 6.532, 8.458], [2.501, 1.982, 10.1], [3.518, 10.348, 7.026], [4.968, 5.177, 10.3], [1.381, 4.475, 2.57], [4.979, 1.643, 6.564], [9.603, 0.804, 6.684], [6.278, 9.871, 10.584], [7.072, 7.369, 1.1], [4.624, 4.469, 6.391], [6.538, 8.197, 3.628], [3.398, 1.062, 4.183], [2.761, 4.819, 0.479], [7.287, 6.856, 5.811], [8.178, 9.956, 2.357], [1.114, 6.419, 10.066], [1.861, 6.98, 1.645], [9.077, 7.519, 3.931], [2.507, 2.41, 6.728], [9.788, 2.489, 8.403], [10.67, 3.851, 0.057], [4.507, 7.794, 10.921], [5.804, 8.983, 7.833], [9.843, 4.823, 2.784], [1.275, 0.578, 7.856], [5.93, 1.379, 2.86], [3.753, 7.395, 5.781], [9.635, 9.17, 0.069], [0.846, 4.138, 7.33], [9.962, 5.482, 8.632], [2.389, 0.091, 1.223], [2.567, 4.502, 4.745], [2.644, 8.821, 3.425], [0.382, 0.4, 10.612], [3.042, 8.127, 8.79], [7.63, 0.364, 5.022], [10.004, 6.734, 0.656], [9.618, 7.774, 7.318], [9.931, 9.685, 5.115], [5.004, 3.621, 3.822], [5.307, 10.02, 5.081], [10.183, 5.561, 5.796], [1.076, 6.642, 7.061], [7.282, 4.403, 9.21]], "Si": [[6.078, 3.009, 2.726], [10.877, 5.459, 7.3], [1.432, 7.866, 2.898], [8.842, 10.566, 5.809], [10.339, 10.225, 10.061], [7.536, 7.039, 4.238], [8.906, 1.147, 8.153], [8.272, 4.706, 2.404], [1.993, 0.548, 10.705]], "Zr": [[8.967, 3.574, 10.096], [5.993, 10.821, 6.826]]}}, "structure_relaxed_by_dft": {"cubic_cell_side_angstrom": 10.909, "positions_angstrom": {"Hf": [[0.457, 2.228, 6.858], [7.478, 7.733, 7.542], [6.474, 0.821, 10.157], [5.341, 7.906, 1.904], [3.38, 1.29, 8.17], [3.133, 6.401, 10.082], [0.314, 4.547, 4.234], [1.806, 9.457, 7.862], [2.927, 5.744, 6.386], [3.384, 9.243, 5.163], [6.786, 6.131, 10.437], [5.347, 4.622, 8.225], [3.865, 2.666, 5.292], [3.847, 0.763, 2.297], [9.168, 8.312, 1.894], [4.694, 9.228, 9.398], [6.634, 10.411, 3.442], [3.409, 4.636, 2.665], [10.595, 7.816, 5.487], [4.077, 3.223, 0.025], [10.184, 7.28, 9.616], [0.596, 5.33, 0.911]], "O": [[4.996, 9.888, 2.285], [1.405, 9.036, 5.954], [3.29, 2.669, 1.936], [4.637, 2.842, 8.971], [0.122, 2.745, 4.996], [7.891, 9.697, 6.84], [8.142, 7.304, 9.466], [7.644, 3.246, 2.854], [7.333, 5.683, 3.304], [5.473, 3.806, 1.446], [2.824, 10.463, 9.602], [8.001, 4.841, 0.75], [0.096, 8.666, 2.546], [7.274, 1.25, 8.041], [0.979, 6.799, 4.119], [3.364, 5.436, 8.336], [4.424, 6.327, 2.564], [9.137, 10.864, 9.141], [5.096, 0.27, 8.736], [0.214, 9.103, 9.097], [4.954, 1.348, 0.4], [8.047, 1.987, 10.609], [5.999, 6.553, 8.456], [2.498, 1.967, 10.073], [3.523, 10.286, 7.028], [4.925, 5.122, 10.268], [1.383, 4.453, 2.564], [4.943, 1.63, 6.548], [9.586, 0.799, 6.674], [6.282, 9.836, 10.539], [7.127, 7.378, 1.145], [4.584, 4.452, 6.376], [6.531, 8.178, 3.639], [3.365, 0.984, 4.227], [2.733, 4.768, 0.484], [7.24, 6.791, 5.81], [8.163, 9.952, 2.361], [1.095, 6.379, 10.024], [1.901, 6.95, 1.587], [9.046, 7.477, 3.93], [2.495, 2.424, 6.737], [9.754, 2.519, 8.353], [10.649, 3.82, 0.033], [4.644, 7.683, 10.858], [5.8, 8.952, 7.777], [9.819, 4.814, 2.749], [1.275, 0.56, 7.819], [5.886, 1.379, 2.891], [3.705, 7.412, 5.781], [9.597, 9.13, 0.069], [0.846, 4.158, 7.256], [9.909, 5.458, 8.6], [2.381, 0.048, 1.217], [2.551, 4.484, 4.734], [2.665, 8.79, 3.373], [0.373, 0.403, 10.572], [3.031, 8.085, 8.821], [7.597, 0.387, 5.03], [9.959, 6.7, 0.662], [9.592, 7.735, 7.265], [9.896, 9.664, 5.051], [4.991, 3.62, 3.844], [5.297, 9.986, 5.06], [10.149, 5.566, 5.746], [1.066, 6.665, 7.037], [7.239, 4.454, 9.162]], "Si": [[6.05, 3.003, 2.738], [10.823, 5.475, 7.261], [1.451, 7.833, 2.85], [8.826, 10.536, 5.784], [10.289, 10.195, 10.025], [7.508, 6.996, 4.244], [8.87, 1.174, 8.127], [8.243, 4.69, 2.379], [1.985, 0.526, 10.668]], "Zr": [[8.937, 3.63, 10.027], [5.986, 10.789, 6.796]]}}, "run_times": ["melt and quench on the learned potential PET-MAD-S 1.6, 6 runs (99 to 102 atoms): 4,105 to 4,655 s each on 4 vCPUs (Intel Xeon).", "r²SCAN+rVV10 relaxation in VASP, 6 runs (99 to 102 atoms): 333 to 1,323 s each on 16 vCPUs (AMD EPYC, Intel Xeon).", "r²SCAN response to a field in VASP, 4 runs (99 to 102 atoms): 865 to 2,069 s each on 16 vCPUs (AMD EPYC, Intel Xeon).", "r²SCAN+rVV10 force constants in VASP, 4 runs (99 to 102 atoms): 482 to 762 s each on 16 vCPUs (AMD EPYC, Intel Xeon).", "r²SCAN+rVV10 elastic constants in VASP, 6 runs (99 to 102 atoms): 737 to 1,438 s each on 16 vCPUs (AMD EPYC, Intel Xeon).", "HSE06 levels in VASP, 4 runs (99 to 102 atoms): 147 to 287 s each on 16 vCPUs (AMD EPYC, Intel Xeon).", "r²SCAN optical spectrum in VASP, 4 runs (99 to 102 atoms): 454 to 1,005 s each on 16 vCPUs (AMD EPYC, Intel Xeon).", "r²SCAN response to a field in VASP (again, by damped steps, as the Born charges had missed their sum rule) (99 atoms): 2,110 s on 16 vCPUs (Intel Xeon)."]}